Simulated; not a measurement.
{"formula": "Ca2GeSiN4", "space_group": "I-4", "property": "doping limits", "method": {"name": "r²SCAN supercells of the charged native defects, at one k-point, corrected for their size, and set against HSE06's band edges", "program": "VASP 6.6.1, with our DFT code for the band edges and the permittivity, and pydefect 0.10.1 for the correction", "known_error": "Where two crystals' limits differed by 0.75 eV or more, the one with the lower value had reached the higher measured carrier density in 26 of 26 p-type pairs, mostly against three oxides, and 36 of 47 n-type ones, and in wide gaps the limits can be too hopeful by 0.7 eV or more."}, "notes": ["The limits are from vacancies of Ca, Ge, Si and N; the vacancy of a whole SiN₄ ion; interstitial Ca, Ge, Si and N; the antisites N on Ca, N on Si, N on Ge, Ca on N, Si on N, Si on Ca, Ge on N, Ge on Ca, Ca on Ge and Ge on Si. Net charges are in brackets, with any spin. With its electrons paired, each is taken at its usual charges, or, if it has none, at growing charges of both signs, up to one that is too great for it, and beyond 4 only as far as its ions' full charges lead. Unpaired electrons are tried where one of those states has a level for them. A listed state needn't be the defect's stable one anywhere in the gap, and at a high charge may include carriers that the host traps beside it. No molecular ion was calculated as an interstitial. The supercell has 64 atoms, and its images lie 10.3 Å apart. There, at one mean-value k-point, away from Γ, VASP relaxed 180 defect structures with PBEsol, and then, with r²SCAN, each defect's best at each charge that it held. A relaxation stops, often at its first step in the second functional, once it is predicted to gain under 4 meV more in the first or 8 meV in the second, and that gain is counted. One that runs out of steps may have up to 50 meV left. The size correction (after Kumagai and Oba) uses a static permittivity of 11 to 21 by axis.", "A limit is the Fermi level at which the first of these native defects costs nothing, and says nothing of whether a dopant dissolves or is shallow.", "The remaining notes are on the crystal's structure and ground state.", "The gap in r²SCAN is typically 20 to 30% too narrow, by our tests."], "caution": "Some of these results are doubtful; see the notes after them.", "values": {"host_band_gap_eV": 5.01, "p_type_limit_above_valence_band_eV": null, "n_type_limit_below_conduction_band_eV": 2.18, "growth_for_these_limits": "the one that needs the least gas"}, "structure": {"cell": {"a": 5.327, "c": 7.068}, "sites": [["Ca", "2a", 0, 0, 0], ["Ca", "2c", 0, 0.5, 0.25], ["Ge", "2b", 0, 0, 0.5], ["Si", "2d", 0, 0.5, 0.75], ["N", "8g", 0.1591, 0.2599, 0.6295]], "relaxed_in": "r²SCAN", "starting_structure": "a calculated one from the Open Quantum Materials Database"}, "ground_state": {"method": "r²SCAN", "program": "our DFT code", "energy_above_hull_meV_per_atom": 16, "magnetic_order": "none"}, "notes_on_the_results": {"notes": ["Aligned by the mean electrostatic potential, HSE06's valence-band top lies 0.56 eV below r²SCAN's, and its conduction-band bottom 0.11 eV above r²SCAN's, whose gap is 4.34 eV with the supercell's settings. The chemical potentials are bounded by the crystal's competing phases, calculated in our DFT code with r²SCAN at 0 K, and by N₂ at 1000 K and 1 bar, with free energies from CODATA and the NIST-JANAF tables. Any lower form of its own formula is ignored. These energies put the crystal 15 meV per atom above its competing phases of other formulas, which is within the functional's error, so it is taken as level with them, which narrows the chemical potentials' range or fixes them.", "p-type limit: not settled, since the whole cell rearranged around one form of Ge on N (5+), which might pin first. The structures that did settle put it at 0.64 eV or more, counted from the valence-band top into the gap. With the Fermi level at that value, the N vacancy (3+) costs nothing. This is with chemical potentials, counted from the elements at 0 K, of −1.62 eV for Ca, −0.03 eV for Ge, −2.60 eV for Si and −0.79 eV for N, in equilibrium with solid CaSiN₂ from our own calculations, solid CaGeN₂ from our own calculations, solid CaGe₂ from the Materials Project and solid Ca₂GeN₂ from the Materials Project. By these energies the crystal can't form from N₂ at 1000 K and 1 bar (−1.03 eV for N), so the growth that needs the least of that gas is taken, whether or not it is the best. For p-type doping it is usually the worst. The limit depends on how stable solid CaGeN₂ really is, for which only a predicted structure was used.", "In that growth, with the Fermi level at the valence-band top, the formation energies, in the order in which the donors would pin it, are −1.93 eV for the N vacancy (3+), −1.16 eV for the N vacancy (2+, spin 1/2), −0.17 eV for the N vacancy (+), −0.51 eV for Ge on N (5+), −0.35 eV for Ge on N (4+, spin 1/2), −0.53 eV for the SiN₄ vacancy (7+, spin 1/2), 0.01 eV for Ge on Ca (2+), 0.09 eV for Si on N (5+), 0.33 eV for the SiN₄ vacancy (8+), 0.72 eV for interstitial Ge (4+), 0.54 eV for interstitial Ge (3+, spin 1/2), 0.84 eV for interstitial Si (4+), 1.04 eV for Si on N (4+, spin 1/2), 0.80 eV for interstitial N (3+), 1.05 eV for Ge on N (3+), 0.90 eV for interstitial Ge (2+), 1.01 eV for Si on Ca (2+), 1.02 eV for interstitial Ca (2+), 1.39 eV for interstitial N (2+, spin 1/2), 2.23 eV for Si on N (3+), 2.48 eV for interstitial Si (3+, spin 1/2), 3.33 eV for N on Ge (4+, spin 1/2), 3.08 eV for N on Si (3+), 3.24 eV for N on Ca (3+), 2.19 eV for Ge on N (2+, spin 1/2), 3.50 eV for N on Ge (3+), 1.56 eV for Ge on Ca (+, spin 1/2), 3.45 eV for N on Ca (2+, spin 1/2), 3.48 eV for N on Si (2+, spin 1/2), 3.49 eV for Ca on N (2+, spin 1/2), 4.30 eV for Si on N (2+, spin 1/2), 2.45 eV for interstitial N (+), 4.94 eV for N on Ge (2+, spin 1/2), 3.19 eV for Si on Ca (+, spin 1/2), 3.32 eV for Ge on N (+), 3.60 eV for interstitial Ge (+, spin 1/2), 3.85 eV for N on Ca (+), 4.37 eV for interstitial Ca (+, spin 1/2), 4.73 eV for N on Si (+), 5.58 eV for N on Ge (+), 6.01 eV for Ca on N (+) and 6.02 eV for Si on N (+). Where a defect costs more at a greater charge, by these energies it never takes that charge with the Fermi level in the gap. For Ca on N (3+), Ca on N (5+) and Si on N (7+) there is only a rough estimate from PBEsol, by which each would pin the Fermi level later. Around the N vacancy (3+), its nearest Si (at first 1.76 Å away) moves about 0.4 Å outwards, and its nearest Ge (at first 1.86 Å away) moves about 0.3 Å outwards.", "n-type limit: 2.18 eV, counted from the conduction-band bottom into the gap. With the Fermi level there, the Ca vacancy (2−) costs nothing. This is in the same growth. The limit depends on how stable solid CaGeN₂ really is, for which only a predicted structure was used.", "In that growth, with the Fermi level at the conduction-band bottom, the formation energies, in the order in which the acceptors would pin it, are −4.35 eV for the Ca vacancy (2−), −3.07 eV for N on Ca (3−), −5.07 eV for N on Ca (5−), −3.80 eV for N on Ca (4−, spin 1/2), −3.69 eV for the Ge vacancy (4−), −1.64 eV for Ca on Ge (2−), −2.88 eV for the Si vacancy (4−), −1.43 eV for Ge on Si (2−), −1.45 eV for the Ge vacancy (3−, spin 1/2), −1.38 eV for interstitial N (3−), −0.82 eV for N on Ca (2−, spin 1/2), −0.90 eV for the Si vacancy (3−, spin 1/2), −0.74 eV for N on Ge (4−, spin 1/2), −0.54 eV for N on Si (5−), −0.25 eV for N on Si (4−, spin 1/2), −0.21 eV for N on Ge (5−), 0.01 eV for the N vacancy (4−, spin 1/2), 0.07 eV for the N vacancy (3−), 0.09 eV for interstitial N (2−, spin 1/2), 0.43 eV for Ge on N (3−), 0.24 eV for the Ca vacancy (−, spin 1/2), 0.74 eV for N on Ge (3−), 1.21 eV for N on Si (3−), 0.96 eV for the N vacancy (2−, spin 1/2), 1.49 eV for Ge on N (2−, spin 1/2), 0.79 eV for interstitial N (−), 3.79 eV for Si on N (4−, spin 1/2), 1.92 eV for N on Ge (2−, spin 1/2), 3.13 eV for Si on N (3−), 2.11 eV for N on Si (2−, spin 1/2), 1.29 eV for the N vacancy (−), 1.44 eV for Ca on Ge (−, spin 1/2), 4.17 eV for Si on N (2−, spin 1/2), 2.12 eV for Ge on N (−), 2.17 eV for N on Ca (−), 7.03 eV for Ca on N (3−), 7.01 eV for Ca on N (2−, spin 1/2), 3.94 eV for N on Ge (−), 4.02 eV for N on Si (−), 4.82 eV for Si on N (−) and 7.66 eV for Ca on N (−). Where a defect costs more at a greater charge, by these energies it never takes that charge with the Fermi level in the gap. For a lower form of N on Ca (5−), N on Si (7−), N on Ge (7−) and Ca on N (4−) there is only a rough estimate from PBEsol, by which each would pin the Fermi level later. Around the Ca vacancy (2−), its 4 nearest N (at first 2.44 Å away) move about 0.1 Å outwards.", "HSE06 often falls short in a gap this wide. DD-RSH-CAM, a hybrid whose exact exchange follows the crystal's screening in r²SCAN, puts the band edges 5.6 eV apart, by our DFT code and without spin–orbit coupling. With its edges in place of HSE06's, the same defects would give an n-type limit of 2.32 eV. In our tests on four oxides and nitrides, published n-type limits lay within about 0.2 eV of DD-RSH-CAM's, and three p-type ones between the two hybrids'.", "N on Si (4+), Ge on N (7+) and Ge on N (6+) are left out, since each doesn't hold that charge here, and takes electrons from the valence band or from distant atoms. Ge on Si (−) is left out, since it doesn't hold that charge here, and gives electrons to the conduction band or to distant atoms. Whether a defect holds a charge was tested only in PBEsol or r²SCAN, so a state that is left out might be held with the Fermi level between r²SCAN's band edge and HSE06's. One of the runs for Ca on N (3−) gave no usable energy, so a cheaper form may have been missed. A hole or an electron in a wide orbital that is made of a band's own states is taken to move with that band's edge from r²SCAN to HSE06. The formation energies above include that change, which is 0.56 eV for the Ca vacancy (−, spin 1/2) and 0.11 eV for Si on N (4−, spin 1/2).", "The remaining notes are on the crystal's structure and ground state.", "The crystal lies 16 meV per atom above another structure of this formula, one from our own calculations in space group Pc."]}, "run_times": {"this_property": ["Our DFT code, r²SCAN single point (8 atoms, 108 k-points): 5 s on 4 vCPUs (AMD EPYC).", "Our DFT code, HSE06 single point with band energies (8 atoms, 4×4×4 k-mesh, bands at 2 k-points): 15 s on 16 vCPUs (AMD EPYC).", "Our DFT code, r²SCAN single point with band energies (8 atoms, 6×6×6 k-mesh, bands at 4 k-points): 7 s on 4 vCPUs (AMD EPYC).", "Our DFT code, r²SCAN DFPT Γ-point phonons, permittivity and Born charges with their ground state (8 atoms, 108 k-points, further k-points of its own for the field's response): 13 s on 16 vCPUs (AMD EPYC).", "pydefect, finite-size charge corrections, 263 runs: 2 to 3 s each on 4 vCPUs, summing to 9.4 min.", "Our DFT code, r²SCAN DFPT permittivity and Born charges with their ground state (8 atoms, 108 k-points, further k-points of its own for the field's response): 11 s on 4 vCPUs (AMD EPYC).", "Our DFT code, RPA@r²SCAN dielectric matrix at one q-point with its ground state (8 atoms, 4 k-points, 900 empty bands, 150 eV screening cutoff): 16 s on 16 vCPUs (AMD EPYC).", "Our DFT code, DD-RSH-CAM single point (8 atoms, 4×4×4 k-mesh): 15 s on 16 vCPUs (AMD EPYC).", "Our DFT code, DD-RSH-CAM's screened stand-in single point with band energies (8 atoms, 4×4×4 k-mesh, bands at 2 k-points): 26 s on 16 vCPUs (AMD EPYC).", "Its runs, timed or not, include those on the perfect crystal, and any on an element, but not those behind its hull of competing phases."]}}